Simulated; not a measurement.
{"formula": "CeBi2O4Cl", "space_group": "P4/mmm", "property": "band gap", "method": {"name": "HSE06, without phonons or spin–orbit coupling", "program": "dft", "known_error": "In our tests HSE06 left no gap in two magnets that are measured to have one of about 1 eV or more."}, "notes": ["The calculation keeps the crystal's symmetry, so it could miss a gap that needs orbitals or charges to order, or atoms to pair.", "The remaining notes are on the crystal's structure and ground state.", "r²SCAN+U can choose the wrong magnetic order, or give one to a crystal that really has none."], "caution": "Some of these results are doubtful; see the notes after them.", "structure": {"cell": {"a": 3.954, "c": 8.951}, "sites": [["Ce", "1a", 0, 0, 0], ["Bi", "2h", 0.5, 0.5, 0.2837], ["O", "4i", 0, 0.5, 0.1633], ["Cl", "1b", 0, 0, 0.5]], "relaxed_in": "r²SCAN+U (U = 1 eV on Ce)", "starting_structure": "a calculated one from the Alexandria database"}, "values": {"band_gap_eV": 0.0, "sizes_of_the_largest_moments_within_atomic_spheres_μB": {"Ce": 0.93}}, "ground_state": {"method": "r²SCAN+U", "program": "dft", "energy_above_hull_meV_per_atom": 1, "band_gap_eV": 0.0, "band_gap_with_spin_orbit_eV": 0.0, "magnetic_order": "antiferromagnetic", "kind_of_order_is_decided_in_this_method": false}, "notes_on_the_results": {"notes": ["The valence and conduction bands overlap, by at least 0.11 eV.", "HSE06's state is the lower of two that were found with the d or f orbitals filled differently, by 15 meV per atom.", "The remaining notes are on the crystal's structure and ground state.", "The magnetic order is undecided, since the lowest states are too close to rank with confidence.", "An order of the f orbitals strains the crystal by up to 0.4%, which is averaged out in the structure that is given.", "The crystal comes out as a metal with its U, which suits insulators: a U favours moments, and an order of charges or orbitals that would open a gap can be missed."]}, "run_times": {"this_property": ["HSE06 single point with band energies (16 atoms, 60 k-points, bands at 10 k-points, spin-polarised): 23 min on 16 vCPUs (Intel Xeon).", "HSE06 single point with band energies (16 atoms, 60 k-points, bands at 10 k-points, spin-polarised): 6.1 min on 32 vCPUs (Intel Xeon).", "PBEsol+U single point, 2 runs (16 atoms, 12 k-points, spin-polarised): 19 to 23 s each on 4 vCPUs (Intel Xeon).", "PBEsol+U search for the lowest filling of the orbitals (16 atoms, 12 k-points, spin-polarised, light settings): 88 s on 4 vCPUs (Intel Xeon).", "Together these used 9.6 vCPU-hours."]}}